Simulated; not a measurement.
{"formula": "Sr2NiPd4As3", "space_group": "P-4m2", "property": "orbital make-up of the electronic states", "method": {"name": "r²SCAN, with Löwdin's projections of the states", "program": "our DFT code", "known_error": "In our tests on 61 crystals, our DFT code and VASP agreed within 0.05 eV on a centre and 1 point on a share nine times in ten, but another choice of orbitals often changes a share by 10 to 60% of itself, and typically moves a centre by 0.1 eV, or by 0.3 for an early metal's d and 0.7 for a metal's p."}, "notes": ["Our DFT code projects the states on free atoms' orbitals, made orthogonal by Löwdin's method, and our own script averages over energy, so counts and shares are approximate.", "A shell's centre is the mean energy of the middle 80% of its filled states, over all its element's atoms, and its marks are the means around their 10% and 90% points. Its count includes its share of the bonds, so a formally empty shell has one too.", "Energies are from the Fermi level, and states are counted down to −12 eV, or −17 for As 4s and As 4p. A shell may have gaps between its marks, so its centre is a mean and needn't be a level. Weight in a distant band can pull a mark far out, and the centre too.", "Densities of states are of both spins, and are converged to about 5%, except beside narrow peaks and in dips. Those at the Fermi level are averaged over about 0.1 eV, so beside a steep edge they take in its tail.", "The rest of the states lies in shells that aren't named, such as most elements' outer s, or in no orbital, as between the atoms. Most metals' empty p shells aren't projected on, so their neighbours' counts and shares take in part of that weight.", "The empty d shell of Sr is projected on for the shares, and not for the counts.", "The d shell of Sr is wide enough to take in part of the neighbours' states, so its weight at the Fermi level can be too high.", "The remaining notes are on the crystal's structure and ground state.", "r²SCAN can give a metal moments that are too large, or that the real one lacks, and can choose the wrong order."], "caution": "The crystal's structure or ground state is in some doubt; see the notes after the results.", "structure": {"cell": {"a": 4.384, "c": 10.047}, "sites": [["Sr", "2g", 0, 0.5, 0.2453], ["Ni", "1a", 0, 0, 0], ["Pd", "1c", 0.5, 0.5, 0.5], ["Pd", "1d", 0, 0, 0.5], ["Pd", "2g", 0, 0.5, 0.8816], ["As", "1b", 0.5, 0.5, 0], ["As", "2g", 0, 0.5, 0.6327]], "relaxed_in": "r²SCAN", "starting_structure": "a calculated one from the Alexandria database"}, "values": {"filled_shells": {"Ni 3d": {"electrons_per_atom": 8.9, "centre_eV": -1.66, "lower_mark_eV": -3.6, "upper_mark_eV": -0.5}, "Pd 4d": {"electrons_per_atom": 9.3, "centre_eV": -3.41, "lower_mark_eV": -5.1, "upper_mark_eV": -1.5}, "As 4s": {"electrons_per_atom": 1.7, "centre_eV": -11.54, "lower_mark_eV": -12.0, "upper_mark_eV": -6.2}, "As 4p": {"electrons_per_atom": 3.9, "centre_eV": -3.6, "lower_mark_eV": -5.6, "upper_mark_eV": -0.6}}, "states_at_the_fermi_level_per_eV_per_atom": 0.56, "mean_states_per_eV_per_atom_in_ranges_from_the_fermi_level": {"−1.5 to 0 eV": 0.84, "−0.3 to 0 eV": 0.59, "0 to 0.3 eV": 0.56, "0 to 1.5 eV": 0.38}, "shares_at_the_fermi_level_percent": {"As 4p": 29, "Pd 4d": 28, "Ni 3d": 22, "Sr 4d": 12, "As 4s": 2, "the rest": 7}, "states_at_the_fermi_level_per_eV_per_atom_of_its_element": {"Sr 4d": 0.33, "Ni 3d": 1.21, "Pd 4d": 0.39, "As 4s": 0.036, "As 4p": 0.55}}, "ground_state": {"method": "r²SCAN", "program": "our DFT code", "energy_above_hull_meV_per_atom": 100, "magnetic_order": "antiferromagnetic", "kind_of_order_is_decided_in_this_method": false}, "notes_on_the_results": {"notes": ["Within 1.5 eV of the Fermi level the density of states, per eV and atom and averaged over about 0.1 eV, is highest (1.17) at −1.35 eV. Within 1.5 eV of the Fermi level it is lowest (0.24) at +1.30 eV.", "The remaining notes are on the crystal's structure and ground state.", "The magnetic order is undecided, since the lowest states are too close to rank with confidence."]}, "run_times": {"this_property": ["Our DFT code, r²SCAN single point with density of states, 2 runs (20 atoms, 192 k-points, 900-point k-mesh for the density of states, spin-polarised): 3.5 to 5.8 min each on 16 vCPUs (Intel Xeon).", "Of these, the runs added for the analysis of the shells (methods run: r²SCAN) used 57 vCPU-minutes.", "Of these, the runs added for the analysis of the Fermi level (methods run: r²SCAN) used 93 vCPU-minutes.", "A calculation may also rest on runs that weren't added for it."]}}